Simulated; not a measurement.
{"formula": "C15H12O2", "space_group": "P2_1", "property": "band gap under pressure", "method": {"name": "r²SCAN+rVV10, from cells of slightly less and more volume with the shape and atoms relaxed, at 0 K", "program": "dft", "known_error": "In our tests of r²SCAN on nine mostly stiff crystals without moments, the gap's dE/d ln V was on average 1.0 eV from the measured one and its dE/dP 7 meV per GPa, though a soft crystal's error per GPa can be many times that."}, "notes": ["Its molecules, chains or layers are only weakly bound to one another, so the modulus, and any slope per GPa, is rough.", "The remaining notes are on the crystal's structure and ground state.", "In a crystal of molecules, the gap in r²SCAN+rVV10 was typically 35 to 45% narrower than by G₀W₀ in our tests."], "structure": {"cell": {"a": 5.493, "b": 7.577, "c": 12.745, "beta": 93.88}, "sites": [["C", "2a", 0.0094, 0, 0.4621], ["C", "2a", 0.0156, 0.9548, 0.268], ["C", "2a", 0.0514, 0.8032, 0.1947], ["C", "2a", 0.0741, 0.0268, 0.8884], ["C", "2a", 0.1119, 0.163, 0.8184], ["C", "2a", 0.1085, 0.9861, 0.5649], ["C", "2a", 0.1132, 0.1221, 0.2171], ["C", "2a", 0.1295, 0.929, 0.3788], ["C", "2a", 0.1318, 0.5288, 0.0535], ["C", "2a", 0.2511, 0.8039, 0.1332], ["C", "2a", 0.2951, 0.6687, 0.0636], ["C", "2a", 0.3319, 0.9025, 0.5862], ["C", "2a", 0.3514, 0.8424, 0.4009], ["C", "2a", 0.3655, 0.1, 0.1818], ["C", "2a", 0.4522, 0.8298, 0.5038], ["H", "2a", -0.0053, 0.1528, 0.1468], ["H", "2a", 0.0093, 0.0405, 0.6281], ["H", "2a", 0.1119, 0.2363, 0.2691], ["H", "2a", 0.1643, 0.566, 0.5537], ["H", "2a", 0.18, 0.4746, 0.7261], ["H", "2a", 0.1653, 0.4225, -0.0007], ["H", "2a", 0.2051, 0.92, 0.8969], ["H", "2a", 0.2726, 0.1619, 0.7734], ["H", "2a", 0.4089, 0.8896, 0.6665], ["H", "2a", 0.3762, 0.2608, 0.4806], ["H", "2a", 0.445, 0.7811, 0.3379], ["H", "2a", 0.4535, 0.6752, 0.0177], ["O", "2a", 0.4214, 0.9403, 0.1397], ["O", "2a", 0.4778, 0.7117, 0.8152]], "relaxed_in": "r²SCAN+rVV10", "starting_structure": "a measured one from the Crystallography Open Database"}, "values": {"gap_slope_with_pressure_meV_per_GPa": -120, "gap_slope_with_log_volume_eV": 1.47, "least_direct_gap_slope_with_log_volume_eV": 1.33, "hydrostatic_bulk_modulus_GPa": 12.2}, "ground_state": {"method": "r²SCAN+rVV10", "program": "dft", "energy_above_hull_meV_per_atom": 177, "band_gap_eV": 4.1, "magnetic_order": "none"}, "notes_on_the_results": {"notes": ["With 2% less and more volume (steps of 0.02 in ln V), and the shape and atoms relaxed, the pressure changes by +0.27 and −0.22 GPa, which is a bulk modulus of 12.2 GPa. Each 1% of volume changes a by 0.38%, b by 0.42% and c by 0.21%, and the angles too.", "The r²SCAN+rVV10 gap changes by −32 meV when squeezed and by +27 meV when stretched, so dE/d ln V is 1.47 eV and dE/dP is −120.2 meV per GPa.", "The least direct gap changes by −27 meV when squeezed and by +27 meV when stretched, so its dE/d ln V is 1.33 eV and its dE/dP is −109.1 meV per GPa.", "The remaining notes are on the crystal's structure and ground state.", "Its volume ends 8% smaller than in the measured structure from which it began. The calculation leaves out thermal and zero-point expansion."]}, "run_times": {"this_property": ["r²SCAN+rVV10 relaxation in a fixed cell, 7 runs (58 atoms, 72 k-points): from 35 s (1 step) to 2.8 min (8 steps) on 16 vCPUs (Intel Xeon), summing to 11 min.", "r²SCAN+rVV10 single point with band energies, 3 runs (58 atoms): from 20 s (24 k-points, bands at 28 k-points) to 23 s (24 k-points, bands at 33 k-points) on 16 vCPUs (Intel Xeon), summing to 64 s.", "Together these used 3.2 vCPU-hours."]}}